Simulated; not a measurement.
{"property": "binding energies and charge levels of a defect pair", "host": "zinc-blende ZnTe", "formula": "ZnTe", "space_group": "F-43m", "defect": "P on a site of Te next to a vacancy of Zn", "symbol": "P_Te–v_Zn", "method": "The defects' values and the gaps are calculated by DFT, and not measured. The main ones are the hybrid HSE06's, with r²SCAN's beside them where those were obtained. The program is the DFT code (and for some runs version 0.2.0), a plane-wave PAW code, at 420 eV, with one mean-value k-point in each supercell. In every functional the cell is held at r²SCAN's lattice, and the host's sites and the distances between them are r²SCAN's. At each charge r²SCAN relaxed many starts in the small cell (sites, bonds made or broken, spins and random moves), and the best of those in the main cell. HSE06 then relaxed the best few at the charges that might be stable, with further starts where a carrier might settle on one atom. Charged cells have Kumagai and Oba's correction (Phys. Rev. B 89, 195205), by our own code, with the static permittivity. Band edges are the perfect crystal's in the same functional, a hybrid's from a coarse mesh plus r²SCAN's change to a fine one, and they aren't shifted to the measured gap. As a check of the size, r²SCAN's lowest structures were relaxed again in the large cell. There is no spin–orbit coupling, dispersion term or vibrational energy. Each run's spin is collinear and fixed. Open shells with no net spin were tried only on dangling bonds in a covalent crystal, or where some moments had turned over by themselves. Holes on separate anions were mostly tried only with parallel spins, so their net spin is undecided.", "known_error": "Against 60 measured levels of pairs, most of them in Si and none a deep one in an oxide, this method's HSE06 missed by 0.09 eV on average and by at most 0.42, so close levels or spins may be in the wrong order, and 14 of the 60 came out metastable or at or beyond a band's edge. Against 18 measured binding energies HSE06 missed by 0.21 eV on average and by at most 0.74, nearly always binding too strongly. Other functionals' values weren't checked against measurements. Levels in wide-gap oxides and nitrides are probably less sure, since they move with the share of exact exchange. The large cell moved about 95% of r²SCAN's levels and bindings by 0.09 eV or less, though it tends to move a layered host's further. Searching 61 defects again, with three times the random moves, found a lower state in HSE06 for 5 of them, by 0.2 to 0.5 eV, and at 7 of 183 stable charges.", "definitions": "The two parts are nearest neighbours of their kinds of site, and an interstitial lies beside its partner or on an atom beside it. A binding energy is the separate parts' energy less the pair's, so it's positive where they attract. At a fixed charge the parts share it in the cheapest way that their counted states allow, which may leave a hole (h⁺) or an electron (e⁻) to the crystal. At a given Fermi level each has its own stable charge, and electrons come and go at that level. A neutral defect is the lowest of its neutral state and its charged ones with their carriers given to the crystal, at the band's edge or self-trapped. Each charge has the lowest sites, shape and spin that were found for it, so a level may join states on unlike sites. Levels are thermodynamic. Stable charges, structures and unlabelled values are HSE06's. A level at or just beyond an edge is of a localised state, and may lie inside the real gap, above all where HSE06's is too narrow. Another functional's values are for the same charges, from its own valence band, and may lie outside its own gap. They're left out where no such state was obtained in it, or its lowest isn't counted. A state isn't counted if a carrier has over 30% of its weight spread on the far half of the atoms, so shallow, hydrogen-like levels are missing, and such a donor or acceptor shows as charged across the gap. Nor is one in which the host breaks down at an extreme charge, by joining its anions with more holes than the parts bring or by further atoms leaving their sites, though most that have a milder charge's shape do count, as do most pairs with v_O at +2. Such states weren't searched in full. A state's energy is its cell's less the perfect cell's, with its electrons exchanged at the valence band's top and no reservoir for its atoms. Its nearest atoms are in Å from its middle. An atom's moment is the spin in its share of the cell, which can be a neighbour's dangling bond's. A small v is a vacancy.", "notes_with_values_in_HSE06_unless_they_name_another_method": ["Some of these results are doubtful; see the notes after them."], "band_gap_eV": {"HSE06": 2.24, "r2SCAN": 1.79}, "binding_energies": {"at_fixed_charge": [{"reaction": "P_Te(-1) + v_Zn(0) + 2 h⁺ → P_Te–v_Zn(+1)", "binding_eV": {"HSE06": 1.07}}, {"reaction": "P_Te(-1) + v_Zn(0) → P_Te–v_Zn(-1)", "binding_eV": {"HSE06": 0.17, "r2SCAN": -0.17, "r2SCAN_in_the_large_cell": -0.16}}, {"reaction": "P_Te(-1) + v_Zn(-1) → P_Te–v_Zn(-2)", "binding_eV": {"HSE06": -0.19, "r2SCAN": -0.33, "r2SCAN_in_the_large_cell": -0.33}}, {"reaction": "P_Te(-1) + v_Zn(-2) → P_Te–v_Zn(-3)", "binding_eV": {"HSE06": -1.39, "r2SCAN": -1.36, "r2SCAN_in_the_large_cell": -1.35}}], "by_fermi_level_in_HSE06": [{"fermi_level": "the valence band's top", "reaction": "P_Te(-1) + v_Zn(0) → P_Te–v_Zn(+1) + 2 e⁻", "binding_eV": {"HSE06": 1.07}}, {"fermi_level": "mid-gap", "reaction": "P_Te(-1) + v_Zn(-2) → P_Te–v_Zn(-2) + e⁻", "binding_eV": {"HSE06": -0.85}}, {"fermi_level": "the conduction band's bottom", "reaction": "P_Te(-1) + v_Zn(-2) → P_Te–v_Zn(-3)", "binding_eV": {"HSE06": -1.39}}], "between_neutral_defects_in_HSE06": {"binding_eV": {"HSE06": 0.38}, "with_their_carriers_in_the_crystal": ["P_Te(-1)"]}, "further_apart_in_r2SCAN": {"charge": -3, "about": "Some pairings beyond nearest neighbours, on the nearest pair's kinds of site, each relaxed once at its spin, with no search. A negative energy means that it's bound more strongly.", "pairings": [{"sites_apart_Å": 5.07, "energy_above_the_nearest_pair_eV": {"r2SCAN": -0.8}}]}}, "stable_charges_in_HSE06": [1, -1, -2, -3], "charge_transition_levels": [{"transition": "(+1/-1)", "above_valence_band_eV": {"HSE06": 0.45, "r2SCAN": 0.08, "r2SCAN_in_the_large_cell": 0.08}, "below_conduction_band_in_HSE06_eV": 1.79}, {"transition": "(-1/-2)", "above_valence_band_eV": {"HSE06": 0.65, "r2SCAN": 0.31, "r2SCAN_in_the_large_cell": 0.31}, "below_conduction_band_in_HSE06_eV": 1.59}, {"transition": "(-2/-3)", "above_valence_band_eV": {"HSE06": 1.66, "r2SCAN": 1.36, "r2SCAN_in_the_large_cell": 1.35}, "below_conduction_band_in_HSE06_eV": 0.57}], "levels_of_metastable_charges_between": [{"transition": "(+1/0)", "above_valence_band_eV": {"HSE06": 0.68}, "below_conduction_band_in_HSE06_eV": 1.55}, {"transition": "(0/-1)", "above_valence_band_eV": {"HSE06": 0.21}, "below_conduction_band_in_HSE06_eV": 2.02}], "parts_alone": {"P_Te": {"stable_charges_in_HSE06": [-1], "charge_transition_levels": []}, "v_Zn": {"stable_charges_in_HSE06": [0, -1, -2], "charge_transition_levels": [{"transition": "(0/-1)", "above_valence_band_eV": {"HSE06": 0.29, "r2SCAN": 0.15, "r2SCAN_in_the_large_cell": 0.13}, "below_conduction_band_in_HSE06_eV": 1.95}, {"transition": "(-1/-2)", "above_valence_band_eV": {"HSE06": 0.46, "r2SCAN": 0.34, "r2SCAN_in_the_large_cell": 0.33}, "below_conduction_band_in_HSE06_eV": 1.78}]}}, "states": [{"method": "HSE06", "charge": 2, "stable_for_fermi_levels_eV": null, "net_spin_μB": 1, "structure": "One P lies between the sites, with 2 Zn at 2.36 to 2.52 Å and 2 Te at 2.52 to 2.56 Å. A 4-fold site of Zn is empty, 2.88 Å from the P. A 4-fold site of Te is empty, 1.64 Å from the P. The two empty sites are 2.65 Å apart. Of the host's other atoms, these have drawn apart: Zn–Te from 2.65 to 4.09 Å and Zn–Te from 2.65 to 3.45 Å. Its largest moments, in μB, are 0.41 on Te.", "energy_eV": {"HSE06": 9551.846}, "of_which_Kumagai_Oba_correction_eV": 0.202}, {"method": "HSE06", "charge": 1, "stable_for_fermi_levels_eV": [0.0, 0.45], "net_spin_μB": 0, "structure": "One Te lies between the sites, with 1 P at 2.49 Å, 1 Te at 2.78 Å and 1 Zn at 3.51 Å. One P lies on a 4-fold site of Te, with 3 Zn at 2.35 to 2.40 Å and 1 Te at 2.49 Å. A 4-fold site of Te is empty, 2.26 Å from the Te and 4.39 Å from the P. A 4-fold site of Zn is empty, 1.11 Å from the Te and 2.77 Å from the P. The two empty sites are 2.65 Å apart. Those two atoms are 2.49 Å apart.", "energy_eV": {"HSE06": 9550.995}, "of_which_Kumagai_Oba_correction_eV": 0.024, "nearest_atoms": ["Te 0.26 0.39 0.13", "P 1.55 -1.61 -0.63", "Zn 2.96 -0.33 -2.00", "Zn 0.01 -3.01 -1.82", "Zn 2.72 -3.00 0.94", "Te -1.61 -1.66 2.57", "Te 1.45 1.36 2.44", "Zn 0.29 3.10 -2.30", "Zn -3.55 -0.51 -2.37", "Zn -3.59 3.23 1.37"], "next_state_found": {"method": "HSE06", "higher_by_eV": {"HSE06": 0.79}, "net_spin_μB": 2, "structure": "One P lies between the sites, with 3 Zn at 2.31 to 2.40 Å and 1 Te at 2.57 Å. A 4-fold site of Zn is empty, 3.64 Å from the P. A 4-fold site of Te is empty, 1.02 Å from the P. The two empty sites are 2.65 Å apart. Of the host's other atoms, these have drawn apart: Zn–Te from 2.65 to 3.99 Å. Its largest moments, in μB, are 0.41 on Te, 0.33 on Te and 0.30 on Te."}}, {"method": "HSE06", "charge": 0, "stable_for_fermi_levels_eV": null, "net_spin_μB": 1, "structure": "One P lies between the sites, with 3 Zn at 2.31 to 2.40 Å and 1 Te at 2.57 Å. A 4-fold site of Zn is empty, 3.63 Å from the P. A 4-fold site of Te is empty, 1.02 Å from the P. The two empty sites are 2.65 Å apart. Of the host's other atoms, these have drawn apart: Zn–Te from 2.65 to 3.99 Å. Its largest moments, in μB, are 0.25 on Te and 0.25 on Te.", "energy_eV": {"HSE06": 9551.68}, "of_which_Kumagai_Oba_correction_eV": 0}, {"method": "HSE06", "charge": -1, "stable_for_fermi_levels_eV": [0.45, 0.65], "net_spin_μB": 0, "structure": "One P lies between the sites, with 3 Zn at 2.31 to 2.40 Å and 1 Te at 2.57 Å. A 4-fold site of Te is empty, 1.00 Å from the P. A 4-fold site of Zn is empty, 3.62 Å from the P. The two empty sites are 2.65 Å apart. Of the host's other atoms, these have drawn apart: Te–Zn from 2.65 to 3.99 Å.", "energy_eV": {"HSE06": 9551.893}, "of_which_Kumagai_Oba_correction_eV": 0.186, "nearest_atoms": ["P -0.96 -0.96 0.72", "Zn -1.39 -1.39 -1.50", "Zn 0.97 -1.85 1.85", "Zn -1.85 0.97 1.85", "Te 2.63 2.63 0.27", "Te -0.19 2.62 -2.54", "Te 2.62 -0.19 -2.54", "Te -2.77 -2.77 0.68"], "next_state_found": {"method": "HSE06", "higher_by_eV": {"HSE06": 0.19}, "net_spin_μB": 0, "structure": "One P lies 0.52 Å from a 4-fold site of Te, with 3 Zn at 2.37 to 2.47 Å and 1 Te at 2.59 Å. One Te lies between the sites, with 1 P at 2.59 Å and 2 Zn at 2.72 Å. A 4-fold site of Te is empty, 3.92 Å from the P and 1.34 Å from the Te. A 4-fold site of Zn is empty, 2.53 Å from the P and 1.69 Å from the Te. The two empty sites are 2.65 Å apart. Those two atoms are 2.59 Å apart."}}, {"method": "HSE06", "charge": -2, "stable_for_fermi_levels_eV": [0.65, 1.66], "net_spin_μB": 1, "structure": "One P lies 0.32 Å from a 4-fold site of Te, with 3 Zn at 2.33 Å. A 4-fold site of Zn is empty, 2.97 Å from the P. Its largest moments, in μB, are 0.80 on P.", "energy_eV": {"HSE06": 9552.542}, "of_which_Kumagai_Oba_correction_eV": 0.558, "nearest_atoms": ["P -0.86 -0.86 0.86", "Zn -2.05 -2.05 -0.75", "Zn 0.74 -2.05 2.05", "Zn -2.05 0.75 2.05", "Te -0.57 2.25 -2.25", "Te 2.25 2.25 0.57", "Te 2.25 -0.57 -2.25"]}, {"method": "HSE06", "charge": -3, "stable_for_fermi_levels_eV": [1.66, 2.24], "net_spin_μB": 0, "structure": "One P lies on a 4-fold site of Te, with 3 Zn at 2.28 Å. A 4-fold site of Zn is empty, 2.41 Å from the P.", "energy_eV": {"HSE06": 9554.205}, "of_which_Kumagai_Oba_correction_eV": 1.15, "nearest_atoms": ["P -0.70 -0.70 0.70", "Zn -2.11 -2.11 -0.40", "Zn -2.11 0.40 2.11", "Zn 0.41 -2.11 2.11", "Te -0.70 2.09 -2.09", "Te 2.10 2.10 0.71", "Te 2.10 -0.71 -2.10"]}], "search": {"charges_tried": [-5, -4, -3, -2, -1, 0, 1, 2, 3], "r2SCAN_relaxations_in_the_small_cell": 513, "r2SCAN_relaxations_in_the_main_cell": 62, "HSE06_relaxations": 37}, "host_crystal": {"lattice": "relaxed in r²SCAN", "primitive_cell_Å": ["3.0569 -3.0569 0.0000", "-3.0569 0.0000 -3.0569", "3.0569 3.0569 0.0000"], "atoms_Å": ["Zn 0.0000 0.0000 0.0000", "Te 1.5284 -1.5284 -1.5284"], "static_permittivity_in_r2SCAN_xx_yy_zz": [10.5, 10.5, 10.5], "supercells": {"small": {"atoms": 64, "nearest_image_Å": 12.2}, "main": {"atoms": 216, "nearest_image_Å": 18.3, "matrix": [[-3, -6, -3], [-3, 0, 3], [-3, 0, -3]], "k_point": [0.23, -0.23, -0.25]}, "large": {"atoms": 384, "nearest_image_Å": 24.5}}}, "notes_on_the_results": {"notes_with_values_in_HSE06_unless_they_name_another_method": ["P_Te–v_Zn(+1) has more of the host's atoms off their sites than at -3, so its further carriers may be held by the rearranged host as much as by the defect.", "In HSE06, for Fermi levels from 0.00 to 0.24 eV, the atoms of P_Te–v_Zn are lowest at the charge +2, by up to 0.24 eV, with an atom on or near another's site. That is taken as another defect and isn't counted, so the charges that are given as stable there are only metastable. There: One Te lies 0.55 Å from a 4-fold site of Zn, with 1 P at 2.47 Å and 2 Te at 2.79 to 3.29 Å. One P lies on a 4-fold site of Te, with 3 Zn at 2.38 to 2.42 Å and 1 Te at 2.47 Å. A 4-fold site of Te is empty, 2.51 Å from the Te and 4.48 Å from the P. Those two atoms are 2.47 Å apart. Its largest moments, in μB, are 0.42 on Te and 0.35 on Te.", "In r²SCAN, at some Fermi levels, the atoms of P_Te–v_Zn are lower as another defect of charge +3, which isn't counted. There: One P lies on a 4-fold site of Zn, with 3 Te at 2.57 Å. A 4-fold site of Te is empty, 2.58 Å from the P.", "For P_Te(0), 1 of 5 relaxations in HSE06 gave no result, so a lower state may be missing.", "v_Zn(0) has another spin within 0.1 eV, so its spin is undecided."]}, "run_times": ["search of many r²SCAN relaxations, four at a time, in the small cell, 14 runs (63 to 64 atoms): 1,297 to 4,994 s each on 16 vCPUs (AMD EPYC).", "r²SCAN relaxation, in the main cell, 64 runs: 6 to 26 s each on one H100.", "HSE06 band edges, in the primitive cell (2 atoms): 12 s on 32 vCPUs (AMD EPYC).", "r²SCAN band edges, in the primitive cell, 2 runs (2 atoms): 6 to 27 s each on 32 vCPUs (AMD EPYC).", "HSE06 relaxation, in the main cell, 38 runs: 19 to 6,362 s each on one H100.", "r²SCAN relaxation, in the large cell, 5 runs: 12 to 40 s each on one H100."]}